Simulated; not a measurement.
{"formula": "BaBi2O6", "space_group": "P-31m", "property": "dielectric response", "method": {"name": "r²SCAN perturbation theory, at 0 K", "program": "dft", "known_error": "In our tests of r²SCAN on salts of Pb or Bi, without spin–orbit coupling, the static permittivity was typically 17% from the measured one and up to 68% (12 crystals), and no electronic permittivity under 10 was compared with a measurement."}, "notes": ["The indices and the reflectance, at normal incidence, hold well below the gap and above the vibrations, and the polarisability is by Clausius and Mossotti's relation. A single permittivity is a mean over directions, and the single index and the reflectance follow from the mean electronic permittivity. The principal indices are listed lowest first, and the birefringence is their spread.", "Tensors have x along a and y in the plane of a and b, and a Born tensor is that of the atom at its site's listed position, with a row for each direction of the field.", "The listed frequencies are harmonic, at Γ and transverse, with each degenerate set given once. Stability away from Γ wasn't calculated.", "The remaining notes are on the crystal's structure and ground state.", "The gap in r²SCAN is typically 20 to 30% too narrow, by our tests."], "caution": "The crystal's structure or ground state is in some doubt; see the notes after the results.", "structure": {"cell": {"a": 5.606, "c": 5.781}, "sites": [["Ba", "1a", 0, 0, 0], ["Bi", "2d", "1/3", "2/3", 0.5], ["O", "6k", 0.3804, 0, 0.295]], "relaxed_in": "r²SCAN", "starting_structure": "a calculated one, made by putting other elements into a structure from the Materials Project or the Crystallography Open Database and relaxing it with the learned potential PET-OMat"}, "values": {"static_permittivity": 11.4, "electronic_permittivity": 3.97, "ionic_permittivity": 7.47, "refractive_index": 1.99, "principal_refractive_indices": [1.796, 2.085, 2.085], "birefringence": 0.289, "reflectance_below_the_gap": 0.11, "electronic_polarisability_Å3_per_formula_unit": 18.7, "static_permittivity_tensor": [[13.0, 0, 0], [0, 13.0, 0], [0, 0, 8.35]], "electronic_permittivity_tensor": [[4.35, 0, 0], [0, 4.35, 0], [0, 0, 3.22]], "born_charges_e": [{"site": "Ba", "mean": 2.9, "tensor": [[2.58, 0, 0], [0, 2.58, 0], [0, 0, 3.55]]}, {"site": "Bi", "mean": 4.36, "tensor": [[5.29, 0, 0], [0, 5.29, 0], [0, 0, 2.5]]}, {"site": "O", "mean": -1.94, "tensor": [[-1.67, 0, -0.34], [0, -2.72, 0], [-0.49, 0, -1.42]]}], "infrared_active_frequencies_cm-1": [86, 98, 204, 233, 434, 470, 483], "permittivity_that_each_adds": [1.61, 1.3, 0.02, 2.43, 1.68, 0.04, 0.39], "other_optical_frequencies_cm-1": [90, 159, 214, 237, 415, 502, 562, 567, 574], "highest_polar_longitudinal_frequency_cm-1": 572}, "ground_state": {"method": "r²SCAN", "program": "dft", "energy_above_hull_meV_per_atom": 0, "magnetic_order": "none"}, "notes_on_the_results": {"notes": ["Of the 7.47 that the ions add to the mean permittivity, 2.43 comes from the vibration at 233 cm⁻¹ (kinetic energy 90% O and 10% Bi), 1.68 from that at 434 cm⁻¹ (91% O) and 1.61 from that at 86 cm⁻¹ (79% Ba and 17% Bi). The polar vibrations' mean frequency, weighted by what each adds and taken over inverse squares, is 135 cm⁻¹.", "The lowest optical vibration's kinetic energy is 79% Ba and 17% Bi, and the highest one's 100% O.", "The structure's symmetry forbids piezoelectricity.", "The remaining notes are on the crystal's structure and ground state.", "Learned potentials relaxed some other structures of this formula and put them higher, and DFT didn't calculate them, so one may still be lower."]}, "run_times": {"this_property": ["r²SCAN DFPT Γ-point phonons, permittivity and Born charges with their ground state (9 atoms, 5×5×5 k-mesh, 6×6×6 k-mesh for the field's response in a reduced basis): 3.2 min on 16 vCPUs (Intel Xeon)."]}}